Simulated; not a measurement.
{"formula": "C2H12Br4HgN6", "space_group": "C2/c", "property": "relaxed structure and formation energy", "method": {"name": "r²SCAN+rVV10", "program": "dft", "known_error": "On molecular and organic crystals with hydrogen in our tests, none with a Hubbard U, it put 14 formation energies 0.1 eV per atom below their measured enthalpies, and made volumes 5% too small, on average. Its competing phases and elements may have used any of our builds. Put on one zero, their energies agreed within 0.13 meV per atom in nine of ten, but about one magnetic run in fifty ended in another state."}, "notes": ["The values with spin–orbit coupling rest on a further run, with no atom moved. All the others leave it out.", "The hull is built from a list of measured and predicted phases of these elements, in the same method. Most of those were relaxed by a learned potential and then loosely by DFT, which in a few left the potential's cell as it was.", "The formation energy leaves out zero-point energy, which matters with so much hydrogen, and in our tests those of compounds rich in N–H bonds lay 0.06 to 0.19 eV per atom below their measured enthalpies.", "The cohesive energy is relative to free atoms, and not to free molecules.", "The groups are judged by their atoms' distances, and leave out bonds to metals.", "A label such as N1 counts that element's sites, in the structure's order.", "Our list of phases has no other structure of this formula, so none was compared.", "In a crystal of molecules, the gap in r²SCAN+rVV10 was typically 35 to 45% narrower than by G₀W₀ in our tests."], "values": {"formation_energy_eV_per_atom": -0.44, "energy_above_hull_meV_per_atom": 37, "cohesive_energy_eV_per_atom": 3.6, "band_gap_eV": 3.22, "gap_is_direct": true, "least_direct_gap_eV": 3.22, "density_g_per_cm3": 3.2, "volume_Å3_per_atom": 13.3, "magnetic_order": "none", "formation_energy_with_spin_orbit_eV_per_atom": -0.439, "band_gap_with_spin_orbit_eV": 3.14, "least_direct_gap_with_spin_orbit_eV": 3.14, "covalent_groups_of_non_metals_per_formula_unit": {"CH6N3": 2}, "dimensions_of_bonding": 0, "is_polar": false, "nearest_neighbours_Å": {"N–H": 1.01, "C–N": 1.33, "H–Br": 2.5, "Hg–Br": 2.58}, "neighbours": {"Hg": "4 Br (2 at 2.58 and 2 at 2.71 Å) [HgBr₄ tetrahedron, angles 102 to 127°]", "C": "3 N at 1.33 Å", "N1, N2 and N3": "2 H at 1.01 Å (117 to 118° apart) and 1 C at 1.33 Å", "H1, H2, H3, H4, H5 and H6": "1 N at 1.01 Å, facing 1 Br at 2.50 to 2.71 Å (N–H···Br 126 to 162°)", "Br1": "1 H at 2.52 Å (bonded to another atom) and 1 Hg at 2.58 Å", "Br2": "2 H at 2.50 and 2.54 Å (bonded to other atoms) and 1 Hg at 2.71 Å"}, "lowest_mixture_of_other_formulas": [{"formula": "NH4Br", "space_group": "P-43m", "share_of_atoms": 0.72, "formation_energy_eV_per_atom": -0.6, "structure_is_from": "the Materials Project"}, {"formula": "N2", "space_group": "P4_2/mnm", "share_of_atoms": 0.12, "formation_energy_eV_per_atom": -0.047, "structure_is_from": "the Materials Project"}, {"formula": "HgBr", "space_group": "I4/mmm", "share_of_atoms": 0.08, "formation_energy_eV_per_atom": -0.492, "structure_is_from": "the Materials Project"}, {"formula": "C", "share_of_atoms": 0.08}], "energy_above_that_mixture_meV_per_atom": 37}, "measured": ["Measured at 298 K: a = 10.035 Å, b = 11.164 Å, c = 13.358 Å and β = 111.67° (Terao et al., Acta Crystallographica E, 2009; COD 2221011). The relaxed volume is 4.4% smaller. In the measured cell, the relaxed fractional coordinates put every atom but H within 0.17 Å of its measured place, and every H within 0.43 Å. A measured place of H is often rough, above all where it was found with X-rays, which hardly see H and put it too near the atom that it is bonded to.", "Measured: volume 13.91 Å³/atom (298 K, diffraction)."], "structure": {"cell": {"a": 10.038, "b": 11.022, "c": 13.017, "beta": 112.59}, "sites": [["Hg", "4e", 0, 0.2042, 0.25], ["C", "8f", 0.0573, 0.3236, 0.8989], ["N", "8f", 0.0482, 0.3768, 0.5796], ["N", "8f", 0.0811, 0.2055, 0.9165], ["N", "8f", 0.1424, 0.3887, 0.863], ["H", "8f", 0.013, 0.1539, 0.9386], ["H", "8f", 0.0788, 0.4627, 0.606], ["H", "8f", 0.1192, 0.3255, 0.5607], ["H", "8f", 0.1301, 0.479, 0.8501], ["H", "8f", 0.1528, 0.163, 0.8915], ["H", "8f", 0.2222, 0.3471, 0.8472], ["Br", "8f", 0.1241, 0.0999, 0.4408], ["Br", "8f", 0.1961, 0.359, 0.2258]], "relaxed_in": "r²SCAN+rVV10", "before_relaxation": {"source": "a measured one from the Crystallography Open Database", "space_group": "C2/c", "cell": {"a": 10.035, "b": 11.164, "c": 13.358, "beta": 111.67}, "sites": [["Hg", "4e", 0, 0.2119, 0.25], ["C", "8f", 0.0546, 0.3215, 0.8982], ["N", "8f", 0.0515, 0.3736, 0.5829], ["N", "8f", 0.0746, 0.2072, 0.9096], ["N", "8f", 0.144, 0.3857, 0.8665], ["H", "8f", 0.015, 0.165, 0.929], ["H", "8f", 0.049, 0.45, 0.594], ["H", "8f", 0.092, 0.318, 0.558], ["H", "8f", 0.131, 0.46, 0.878], ["H", "8f", 0.137, 0.173, 0.888], ["H", "8f", 0.222, 0.356, 0.864], ["Br", "8f", 0.111, 0.1003, 0.4291], ["Br", "8f", 0.1921, 0.3627, 0.2265]]}}, "notes_on_the_results": {"notes": ["DFT reaches this structure both by itself and after a learned potential has taken the relaxation's first steps. No distortion of lower symmetry was looked for, except any that an order of spins or orbitals brings, so the crystal may be unstable against one.", "The strongest bonds, judged by their lengths, form separate CH₆N₃ and HgBr₄ groups, and the shortest contact between those is H–Br at 2.50 Å. Between atoms other than H it is N–N at 3.22 Å.", "The formation energy is relative to solid Hg, graphite, N₂ molecules, H₂ molecules and solid Br₂.", "The relaxed crystal is itself among the listed phases, one from the Materials Project, and the Materials Project or the COD lists a sample in its space group.", "No moments survive from a start with parallel spins.", "The band gap is direct, at Γ."]}, "run_times": {"relaxation_and_ground_state": ["The learned potential PET-MAD, first guess at the structure, which DFT may not use (50 atoms): 17 s on 4 vCPUs (AMD EPYC).", "r²SCAN+rVV10 single point, 3 runs (50 atoms): from 6 s (9 k-points) to 13 s (12 k-points, spin-polarised) on 16 vCPUs (AMD EPYC), summing to 30 s.", "r²SCAN+rVV10 relaxation, 4 runs (50 atoms): from 10 s (12 k-points, 2 steps) to 24 s (12 k-points, 11 steps) on 16 vCPUs, summing to 69 s.", "r²SCAN+rVV10 single point with band energies, 2 runs (50 atoms, 12 k-points): 8 s (bands at 5 k-points) and 20 s (bands at 52 k-points) on 16 vCPUs (AMD EPYC).", "r²SCAN+rVV10+SOC single point with band energies (50 atoms, 9 k-points, bands at 12 k-points): 20 s on 16 vCPUs (AMD EPYC).", "Together these used 40 vCPU-minutes."]}}